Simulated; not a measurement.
{"formula": "C7H7MgNO6", "space_group": "C2/c", "property": "relaxed structure and formation energy", "method": {"name": "r²SCAN+rVV10", "program": "dft", "known_error": "On molecular and organic crystals with hydrogen in our tests, none with a Hubbard U, it put 14 formation energies 0.1 eV per atom below their measured enthalpies, and made volumes 5% too small, on average. Its competing phases and elements may have used one too. Put on one zero, their energies agreed within 0.13 meV per atom in nine of ten, but about one magnetic run in fifty ended in another state."}, "notes": ["The hull is built from a list of measured and predicted phases of these elements, in the same method. Most of those were relaxed by a learned potential and then loosely by DFT, which in a few left the potential's cell as it was.", "The formation energy leaves out zero-point energy, which matters with so much hydrogen.", "An organic compound can lie far above the hull and still keep, since its bonds change only over high barriers.", "The groups are judged by their atoms' distances, and leave out bonds to metals.", "A label such as H1 counts that element's sites, in the structure's order.", "The formation energy is relative to N₂ molecules, H₂ molecules, hcp Mg, graphite and O₂ molecules.", "Our list of phases has no other structure of this formula, so none was compared.", "The gap in r²SCAN+rVV10 is typically 20 to 30% too narrow, by our tests."], "values": {"formation_energy_eV_per_atom": -0.844, "energy_above_hull_meV_per_atom": 145, "cohesive_energy_eV_per_atom": 5.12, "band_gap_eV": 3.79, "gap_is_direct": false, "least_direct_gap_eV": 3.86, "density_g_per_cm3": 1.87, "volume_Å3_per_atom": 9.12, "magnetic_order": "none", "covalent_groups_of_non_metals_per_formula_unit": {"C7H3NO4": 1, "H2O": 2}, "dimensions_of_bonding": 2, "is_polar": false, "nearest_neighbours_Å": {"H–O": 0.98, "H–C": 1.08, "C–O": 1.26, "N–C": 1.34, "C–C": 1.39, "Mg–O": 2.02}, "neighbours": {"N": "2 C at 1.34 Å (117° apart) and 1 Mg at 2.28 Å", "H1 and H4": "1 C at 1.08 Å", "H2 and H3": "1 O at 0.98 Å, facing 1 O at 1.72 to 1.74 Å (O–H···O 175°)", "Mg": "6 O (2 at 2.02, 2 at 2.14 and 2 at 2.39 Å) and 1 N at 2.28 Å [distorted MgO₆N pentagonal bipyramid]", "C1": "1 H at 1.08 Å and 2 C at 1.39 Å (C–C–C 119°)", "C2": "1 H at 1.08 Å, 1 N at 1.34 Å and 1 C at 1.39 Å (N–C–C 123°)", "C3": "3 C (2 at 1.39 and 1 at 1.49 Å)", "C4": "2 O at 1.26 Å (121° apart) and 1 C at 1.49 Å", "O1": "2 H at 0.98 Å (106° apart) and 1 Mg at 2.02 Å", "O2 and O3": "1 C at 1.26 Å and 1 Mg at 2.14 to 2.39 Å"}, "shortest_distances_of_other_pairs_Å": {"Mg–C": 2.61}, "lowest_mixture_of_other_formulas": [{"formula": "(NH4)2CO3·H2O", "space_group": "Pnma", "share_of_atoms": 0.386, "formation_energy_eV_per_atom": -0.855, "structure_is_from": "OQMD"}, {"formula": "C", "share_of_atoms": 0.25}, {"formula": "MgCO3", "space_group": "R-3c", "share_of_atoms": 0.227, "formation_energy_eV_per_atom": -2.26, "structure_is_from": "the Materials Project"}, {"formula": "H2O", "space_group": "R-3", "share_of_atoms": 0.136, "formation_energy_eV_per_atom": -1.067, "structure_is_from": "the Materials Project"}], "energy_above_that_mixture_meV_per_atom": 145}, "measured": ["Measured at 100 K: a = 9.936 Å, b = 12.069 Å, c = 7.276 Å and β = 106.50° (Banerjee et al., Crystal Growth & Design, 2011; COD 4500806). The relaxed volume is 4.1% smaller. In the measured cell, the relaxed fractional coordinates put every atom but H within 0.06 Å of its measured place, and every H within 0.25 Å. A measured place of H is often rough, above all where it was found with X-rays, which hardly see H and put it too near the atom that it is bonded to.", "Measured: volume 9.51 Å³/atom (100 K, diffraction)."], "structure": {"cell": {"a": 9.878, "b": 12.023, "c": 7.066, "beta": 107.09}, "sites": [["N", "4e", 0, 0.1515, 0.25], ["H", "4e", 0, 0.8289, 0.25], ["H", "8f", 0.0757, 0.3992, 0.6255], ["H", "8f", 0.1184, 0.2743, 0.61], ["H", "8f", 0.1974, 0.1419, 0.2089], ["Mg", "4e", 0, 0.3415, 0.25], ["C", "4e", 0, 0.9191, 0.25], ["C", "8f", 0.1111, 0.0937, 0.2314], ["C", "8f", 0.1183, 0.0219, 0.7381], ["C", "8f", 0.2487, 0.4211, 0.2673], ["O", "8f", 0.047, 0.3308, 0.5479], ["O", "8f", 0.139, 0.4788, 0.2522], ["O", "8f", 0.2459, 0.317, 0.2851]], "relaxed_in": "r²SCAN+rVV10", "before_relaxation": {"source": "a measured one from the Crystallography Open Database", "space_group": "C2/c", "cell": {"a": 9.936, "b": 12.069, "c": 7.276, "beta": 106.5}, "sites": [["N", "4e", 0, 0.1532, 0.25], ["H", "4e", 0, 0.842, 0.25], ["H", "8f", 0.071, 0.3877, 0.602], ["H", "8f", 0.0995, 0.2871, 0.597], ["H", "8f", 0.1892, 0.1347, 0.2142], ["Mg", "4e", 0, 0.343, 0.25], ["C", "4e", 0, 0.9208, 0.25], ["C", "8f", 0.1113, 0.095, 0.232], ["C", "8f", 0.1181, 0.0206, 0.7382], ["C", "8f", 0.2492, 0.4217, 0.267], ["O", "8f", 0.0454, 0.3314, 0.5398], ["O", "8f", 0.1394, 0.4788, 0.2487], ["O", "8f", 0.2483, 0.318, 0.2881]]}}, "notes_on_the_results": {"notes": ["DFT reaches this structure both by itself and after a learned potential has taken the relaxation's first steps. No distortion of lower symmetry was looked for, except any that an order of spins or orbitals brings, so the crystal may be unstable against one.", "The strongest bonds, judged by their lengths, form layers, and the shortest contact between those is H–O at 1.72 Å. Between atoms other than H it is O–O at 2.70 Å.", "No moments survive from a start with parallel spins.", "The band gap is indirect, from Γ to a point near k = (0.57, 0.04, −0.49). The least direct gap lies at a point near k = (0.39, 0, −0.42). Here k is in the reciprocal axes of the conventional cell."]}, "run_times": {"relaxation_and_ground_state": ["The learned potential PET-MAD, first guess at the structure, which DFT may not use (44 atoms): 22 s on 4 vCPUs (Intel Xeon).", "r²SCAN+rVV10 single point, 2 runs (44 atoms, spin-polarised): 11 s (24 k-points) and 14 s (3×3×3 k-mesh) on 16 vCPUs (AMD EPYC).", "r²SCAN+rVV10 relaxation, 4 runs (44 atoms): from 11 s (18 k-points, 7 steps) to 20 s (3×3×3 k-mesh, 11 steps) on 16 vCPUs (AMD EPYC), summing to 58 s.", "r²SCAN+rVV10 single point with band energies, 3 runs (44 atoms, 24 k-points): from 9 s (bands at 27 k-points) to 13 s (bands at 68 k-points) on 16 vCPUs (AMD EPYC), summing to 33 s.", "Together these used 32 vCPU-minutes."]}}